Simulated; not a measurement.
{"formula": "Rh2ZrAl", "space_group": "Fm-3m", "property": "relaxed structure and formation energy", "method": {"name": "r²SCAN", "program": "dft", "known_error": "On alloys and other crystals with few anions or none in our tests, it missed measured formation enthalpies by 0.05 eV per atom and volumes by 1.5% on average. Its competing phases and elements may have used any of our builds. Put on one zero, their energies agreed within 0.13 meV per atom in nine of ten, but about one magnetic run in fifty ended in another state."}, "notes": ["A learned potential took the relaxation's first steps, and DFT finished it. No distortion of lower symmetry was looked for, except any that an order of spins or orbitals brings, so the crystal may be unstable against one.", "The hull is built from a list of measured and predicted phases of these elements, in the same method. Most of those were relaxed by a learned potential and then loosely by DFT, which in a few left the potential's cell as it was.", "In our tests the cohesive energies of 22 transition metals missed by 0.4 eV per atom on average, and a compound carries its elements' errors in proportion.", "The states at the Fermi level are averaged over about 0.1 eV.", "The formation energy is relative to fcc Rh, ω-Zr (lower in r²SCAN than its usual form) and fcc Al.", "The relaxed crystal is itself among the listed phases, one from the Materials Project."], "caution": "Some of these results are doubtful; see the notes after them.", "values": {"formation_energy_eV_per_atom": -1.024, "energy_above_hull_meV_per_atom": 20, "cohesive_energy_eV_per_atom": 6.06, "band_gap_eV": 0.0, "states_at_fermi_level_per_eV_per_atom": 0.85, "unenhanced_sommerfeld_coefficient_mJ_per_K2_per_mol_of_atoms": 2.0, "density_g_per_cm3": 8.62, "volume_Å3_per_atom": 15.6, "magnetic_order": "none", "list_of_orders": [{"order": "parallel spins (0.2 μB on Rh)", "energy_meV_per_magnetic_atom": -1.0}, {"order": "no moments", "energy_meV_per_magnetic_atom": 0}], "dimensions_of_bonding": 3, "is_polar": false, "nearest_neighbours_Å": {"Rh–Al": 2.73, "Rh–Zr": 2.73}, "neighbours": {"Rh": "4 Al at 2.73 Å, 4 Zr at 2.73 Å and 6 Rh at 3.15 Å", "Zr": "8 Rh at 2.73 Å and 6 Al at 3.15 Å", "Al": "8 Rh at 2.73 Å and 6 Zr at 3.15 Å"}, "lowest_mixture_of_other_formulas": [{"formula": "RhAl", "space_group": "Pm-3m", "share_of_atoms": 0.5, "formation_energy_eV_per_atom": -1.167, "structure_is_from": "the Materials Project"}, {"formula": "ZrRh", "space_group": "Pnma", "share_of_atoms": 0.5, "formation_energy_eV_per_atom": -0.871, "structure_is_from": "the Materials Project"}], "energy_above_that_mixture_meV_per_atom": -5}, "structure": {"cell": {"a": 6.296}, "sites": [["Rh", "8c", 0.25, 0.25, 0.25], ["Zr", "4a", 0, 0, 0], ["Al", "4b", 0.5, 0.5, 0.5]], "relaxed_in": "r²SCAN", "before_relaxation": {"source": "a calculated one from the Materials Project", "space_group": "Fm-3m", "cell": {"a": 6.298}, "sites": [["Rh", "8c", 0.25, 0.25, 0.25], ["Zr", "4a", 0, 0, 0], ["Al", "4b", 0.5, 0.5, 0.5]]}}, "notes_on_the_results": {"notes": ["In a separate calculation of its elastic constants at 0 K, a strain lowered the structure's energy, so it came out mechanically unstable. These values are for it undistorted.", "The crystal lies 20 meV per atom above another structure of this formula, one from OQMD in space group I4/mmm. That structure has a formation energy of −1.044 eV per atom and 15.6 Å³ per atom, and is listed with 4 atoms in its primitive cell. On its own mesh of k-points, that structure's gap is zero in r²SCAN.", "No state is clearly lower than this one, of those found from eight collinear starts. The list's distances and energies, per Rh, are from rougher runs with fewer k-points, on the structure relaxed from parallel spins. With the two compared states relaxed and with the full k-points, the lowest of them lies 0.1 meV per Rh below this state, which is too little to count."]}, "run_times": {"relaxation_and_ground_state": ["The learned potential PET-MAD, first guess at the structure, which DFT may not use (4 atoms): 12 s on 4 vCPUs (AMD EPYC).", "r²SCAN single point, 16 runs: from 3 s (4 atoms, 9×9×9 k-mesh, light settings) to 51 s (8 atoms, 512 k-points, spin-polarised, light settings) on 4 vCPUs (AMD EPYC), summing to 2.8 min.", "r²SCAN single point, 2 runs (8 atoms, 1,728 k-points, spin-polarised): 19 s each on 16 vCPUs.", "r²SCAN relaxation, 4 runs (4 atoms): from 9 s (15×15×15 k-mesh, 4 steps) to 14 s (9×9×9 k-mesh, spin-polarised, 5 steps) on 4 vCPUs (AMD EPYC), summing to 43 s.", "r²SCAN single point with band energies (4 atoms, 9×9×9 k-mesh, bands at 132 k-points): 5 s on 4 vCPUs (AMD EPYC).", "Together these used 25 vCPU-minutes."]}}